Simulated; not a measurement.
{"film": "amorphous InGaZnO₄ (cooled at 270 K/ps)", "defect": "one H in an oxygen vacancy", "method": "Plane-wave PAW DFT in VASP 6.6.1, with the potentials In_d, Ga_d_GW, Zn, O and H, at 450 eV, in a periodic amorphous cell of about 72 metal atoms, made self-consistent at the one k-point (¼, ¼, ¼). Each run begins with a rough one in PBEsol, which in a charged cell gives a BRMIX warning, as it starts from neutral atoms. Every run is a single point at a structure that r²SCAN relaxed in our DFT code, in a cell that a learned potential had quenched. A defect's structure is a minimum from a search about one site. It needn't be the lowest there, nor its charge the stable one. The cell has one defect for about 100 O, and a uniform background cancels any charge. Its O are matched to the perfect film's by the least movement, which also names any vacant site, and a distance from the defect is from the nearest of that site and its H. r²SCAN and LAK are meta-GGAs, and HSE06 is a screened hybrid. A shift is a core electron's binding energy, as XPS sees it, less its element's mean in the perfect cell. An initial-state shift has no hole, and is that of the depth of r²SCAN's 1s level, for the metals too. A shift with the hole comes from the cost in total energy of taking an electron from one atom's O 1s, In 3d, Ga 2p or Zn 2p shell and out of the cell, while the valence electrons relax, without spin, and the atoms and the other core electrons are held. That cost less the 1s level's depth is set against its mean over eight O, or two atoms of that metal, drawn at random from the perfect cell, and the difference is added to the initial-state shift. A defect's cell is aligned with the perfect one on the levels of the half of the atoms that lie furthest from the defect. The atoms described are any hydroxyl's O, the nearest metal to any H on metal and, where electrons are trapped, the nearby metal or pair of metals whose spheres gain most s electrons in r²SCAN. Beside an H, those must also match the metals that hold the electrons in our DFT code. If that leaves no O or no metal, the most changed one is added, which is that within 4 Å whose 1s level the defect moves most, up or down. In, Ga and Zn count as bonded to O within 2.65, 2.35 and 2.5 Å, and to H within 2.45, 2.2 and 2.25, and H to O within 1.3.", "film's_making": "The film is modelled by 8 cubic, periodic and stoichiometric cells of 168 atoms, with no surface and no hydrogen of their own. A learned potential cooled each from a melt, at 270 K/ps from 1,900 to 700 K, at no pressure. r²SCAN relaxed the cells to zero pressure, though a cube keeps a shear stress of about 1 GPa, and aged them: it put a vacancy (neutral, and +2) or a proton at each O, or a hydride beside each metal atom, relaxed, undid that and relaxed again, and kept any form that was over 0.04 eV lower with no O–O or metal–metal bond. A wider search can still find lower ones. A sputtered or ALD film isn't made so, and its structure may differ.", "known_errors": "An initial-state shift can have the wrong sign beside a defect: in our first 450 or so defects, r²SCAN's hole added 0.4 to 1.0 eV at a hydroxyl, and took 0.3 to 1.0 eV from a metal with trapped electrons, 0.2 ± 0.1 from a hydride's metal and 0.1 ± 0.2 from an O beside a vacancy. Beside a charged defect that was alone, with no free carriers, the shifts would be roughly 0.2 eV higher for each positive charge and lower for each negative one, which can be 100% of them, and that isn't added. The few drawn atoms leave the zero of the shifts with a hole unsure by about 0.04 eV, or 8% of a shift of 0.5 eV. In five defects' cells, a cutoff of 600 eV or four k-points moved r²SCAN's shifts by at most 0.01 eV, or 2% of their mean size. Between gases, such shifts were within about 5% of those of PySCF with all electrons, though each metal had only two or three gases. No larger cell was tried, and no second code has repeated a film.", "lab_check": "Against hydroxyls' measured O 1s shifts in eight crystalline hydroxides and oxyhydroxides, r²SCAN's were 14% (0.16 eV) off on average, mostly too small, which passes our bar of 25%. LAK's and HSE06's were 12% off. In amorphous InGaZnO₄, ZnGa₂O₄ and ZnAl₂O₄, seven separations of O 1s from a metal's line, less the same in that metal's own oxide, were 92% (0.23 eV) off in r²SCAN, which misses that bar, though the sources themselves scatter by 0.1 to 0.3 eV. The shifts of metal–metal bonds in GaSe and InSe had the right sign and were 33% too small, but are too few for a test. No shift at a vacancy or a hydride was checked.", "series": "XPS shifts: single H atoms in oxygen vacancies in amorphous InGaZnO₄ (cooled at 270 K/ps)", "cell": {"name": "cell 2, site 146", "atoms_with_no_defect": "In24 Ga24 Zn24 O96", "side_Å": 13.05, "film's_density_g/cm³": 5.75}, "charge": "+1", "hydrogen_is": "H on metal", "metals_about_the_vacant_site_in_the_perfect_film": "InGaZn2", "atoms_within_4_Å_of_the_defect_or_described_below,_by_their_numbers_in_this_cell,_xyz_in_Å": "the vacant site: 0.00 -0.38 -0.34; H 167: 0.00 0.00 0.00; Ga 26: -1.11 -0.02 1.10; Zn 59: -1.34 -1.10 -2.18; Zn 63: 2.34 -1.35 -0.27; O 159: -1.32 0.77 -2.27; In 21: 1.46 1.57 -1.63; O 87: -2.77 0.07 0.15; O 88: 2.35 -0.21 -1.80; O 109: -1.22 -1.58 2.03; O 155: 1.53 2.41 0.25; O 76: 2.45 -0.58 1.38; O 79: -1.47 1.45 2.19; Ga 41: -2.71 1.37 -1.19; O 92: 2.14 -3.01 -1.06; O 122: -2.15 -2.74 -1.83; In 8: 2.76 1.49 1.61; O 125: -0.18 -1.96 -3.52; O 113: -2.21 2.95 -0.41; O 94: 1.28 1.57 3.32; Zn 69: 1.56 -2.93 -2.87", "atoms": [{"line": "O 1s of atom 88", "is": "the most changed O within 4 Å", "neighbours_(and_how_many_O_each_metal_has)": "Zn at 1.91 Å (3 O), In at 2.00 Å (4 O), In at 2.13 Å (5 O)", "from_the_defect_Å": 2.77, "in_the_perfect_film": "Zn at 1.94 Å (4 O), In at 2.05 Å (5 O), In at 2.06 Å (5 O)", "moved_from_there_Å": 0.24, "initial-state_shift_in_r²SCAN_eV": 0.15, "of_which_the_change_from_the_perfect_film_eV": 0.82, "shift_with_the_hole_eV": {"r²SCAN": -0.04, "LAK": -0.07, "HSE06": -0.01}}, {"line": "Ga 2p of atom 26", "is": "the nearest metal to an H on metal", "neighbours": "O at 1.82, 1.86 and 1.91 Å; H at 1.57 Å; nearest metal Ga at 3.12 Å", "from_the_defect_Å": 1.57, "in_the_perfect_film": "O at 1.80, 1.84, 1.85 and 1.91 Å; nearest metal Zn at 3.11 Å", "moved_from_there_Å": 0.08, "initial-state_shift_in_r²SCAN_eV": 0.22, "of_which_the_change_from_the_perfect_film_eV": 0.05, "shift_with_the_hole_eV": {"r²SCAN": 0.06, "LAK": 0.04, "HSE06": 0.03}}], "other_atoms_within_4_Å": {"columns": "the atom (and its neighbours), its distance from the defect in Å, its initial-state shift in r²SCAN, and the change in that from the perfect film, in eV", "rows": ["Zn 59 (3 O, was 4 O) 2.39 1.03 0.74", "Zn 63 (3 O, was 4 O) 2.54 0.28 0.91", "O 159 (GaZn2, was InGaZn2) 2.60 0.85 0.01", "In 21 (4 O, was 5 O) 2.70 0.52 0.51", "O 87 (Ga3) 2.77 0.75 -0.01", "O 109 (InGaZn) 2.85 0.06 0.01", "O 155 (In3) 2.87 -0.43 0.20", "O 76 (In2Zn) 2.87 -0.46 0.34", "O 79 (InGa2) 3.01 0.22 -0.07", "Ga 41 (4 O) 3.26 0.43 -0.08", "O 92 (InZn2) 3.47 0.03 0.23", "O 122 (InGaZn) 3.52 0.00 0.17", "In 8 (6 O) 3.53 -0.45 0.03", "O 125 (InGaZn2) 3.55 0.37 0.10", "O 113 (InGa2) 3.71 0.65 -0.03", "O 94 (InGa2, was In2Ga2) 3.89 -0.01 0.05", "Zn 69 (4 O) 3.92 -0.11 0.11"]}, "initial-state_shifts_in_r²SCAN_of_the_cell's_95_O": {"mean_change_from_the_perfect_film_of_the_12_within_4_Å_eV": 0.15, "greatest_eV": {"here": 0.9, "at_the_same_sites_in_the_perfect_film": 0.89}, "number_over_+0.8_eV": {"here": 3, "at_the_same_sites_in_the_perfect_film": 3}}, "rough_addition_to_the_shifts_beside_the_defect_if_it_were_alone,_with_no_background_or_free_carriers,_as_a_point_charge_in_the_film's_calculated_static_permittivity_eV": 0.21, "mean_seconds_for_one_hole_on_16_vCPUs,_with_the_last_two_starting_from_r²SCAN's_orbitals": {"the start in PBEsol": 182, "r²SCAN": 284, "LAK": 308, "HSE06": 1859}, "run_times": ["r²SCAN ground state, with core levels and field gradients, in VASP, 2 runs (168 atoms): 478 to 799 s each on 16 vCPUs (AMD EPYC, Intel Xeon).", "single points with a core hole in r²SCAN, then LAK, then HSE06, in VASP, 2 runs (168 atoms): 2,571 to 2,698 s each on 16 vCPUs (AMD EPYC, Intel Xeon).", "LAK ground state, with core levels and field gradients, in VASP (168 atoms): 1,249 s on 16 vCPUs (AMD EPYC).", "HSE06 ground state, with core levels and field gradients, in VASP (168 atoms): 3,831 s on 16 vCPUs (Intel Xeon)."]}